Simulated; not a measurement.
{"formula": "Fe2P", "space_group": "P-62m", "property": "shifts of the vibrations at Γ with pressure", "method": {"name": "harmonic modes at Γ, from force constants by displacements in r²SCAN, in cells with 2% less and more volume, with the shape and atoms relaxed, in the same magnetic order", "program": "The DFT code, with our own scripts for the modes and their slopes", "known_error": "In our only test on a metal, Sb, the slope was nearly twice the measured one, while in 14 insulators without moments, half of 62 measured slopes, all under 10 cm⁻¹ per GPa, were met within 0.4."}, "notes": ["A Grüneisen parameter is −d ln ν/d ln V, and a slope is that times the frequency over the bulk modulus, both at zero pressure and 0 K.", "In our tests, two codes' Grüneisen parameters differed by up to 0.15 for lines above 170 cm⁻¹, and mostly by up to 0.4 for those from 90 to 150, and none under 90 was compared. For a line near 90 cm⁻¹ that pressure softens fast, they were −5.9 and −4.4.", "In our tests on 20 non-magnetic metals in r²SCAN, 1.5 times the k-points along each axis changed the highest line's Grüneisen parameter by 3% or less in 18, and by 10 and 14% in the other two.", "The k-points can move a metal's low modes far: in our tests a denser mesh raised one by half in one metal, and made a large imaginary one real in another.", "The remaining notes are on the crystal's structure and ground state.", "A real form can lie above another if it is made at high pressure or temperature. DFT can also misrank two forms, as r²SCAN puts rutile above anatase, and hcp Co above bcc.", "r²SCAN puts the magnetic metals Cr, Fe and Co too low in energy beside many of their compounds, so one that has been made can seem unstable, most of all where that element is among its competing phases.", "A non-collinear magnetic order, of which none was calculated, may be lower.", "r²SCAN can give a metal moments that are too large, or that the real one lacks, and can choose the wrong order."], "caution": "Some of these results are doubtful; see the notes after them.", "structure": {"cell": {"a": 5.783, "c": 3.403}, "sites": [["Fe", "3f", 0.413, 0, 0], ["Fe", "3g", 0.7429, 0, 0.5], ["P", "1a", 0, 0, 0], ["P", "2d", "1/3", "2/3", 0.5]], "relaxed_in": "r²SCAN", "starting_structure": "a measured one from the Crystallography Open Database"}, "values": {"highest_mode_slope_cm-1_per_GPa": 4.2, "highest_mode_gruneisen_parameter": 2.05, "least_gruneisen_parameter_of_modes_from_50_cm-1": 1.21, "modes": [{"frequency_cm-1": 133, "symmetry": "E′", "allowed_in": "Raman and infrared", "gruneisen_parameter": 3.6, "slope_cm-1_per_GPa": 2.1, "kinetic_energy_and_motion": "Fe 94%"}, {"frequency_cm-1": 143, "symmetry": "A2′", "allowed_in": "neither Raman nor infrared", "gruneisen_parameter": 2.0, "slope_cm-1_per_GPa": 1.3, "kinetic_energy_and_motion": "Fe 100%"}, {"frequency_cm-1": 199, "symmetry": "A1′", "allowed_in": "Raman", "gruneisen_parameter": 2.9, "slope_cm-1_per_GPa": 2.6, "kinetic_energy_and_motion": "Fe 100%"}, {"frequency_cm-1": 201, "symmetry": "A2″", "allowed_in": "infrared", "gruneisen_parameter": 1.24, "slope_cm-1_per_GPa": 1.1, "kinetic_energy_and_motion": "Fe 56%, P 44%"}, {"frequency_cm-1": 207, "symmetry": "E″", "allowed_in": "Raman", "gruneisen_parameter": 2.22, "slope_cm-1_per_GPa": 2.0, "kinetic_energy_and_motion": "Fe 100%"}, {"frequency_cm-1": 217, "symmetry": "E″", "allowed_in": "Raman", "gruneisen_parameter": 2.52, "slope_cm-1_per_GPa": 2.4, "kinetic_energy_and_motion": "Fe 100%"}, {"frequency_cm-1": 232, "symmetry": "E′", "allowed_in": "Raman and infrared", "gruneisen_parameter": 2.39, "slope_cm-1_per_GPa": 2.5, "kinetic_energy_and_motion": "Fe 88%"}, {"frequency_cm-1": 244, "symmetry": "A1″", "allowed_in": "neither Raman nor infrared", "gruneisen_parameter": 2.08, "slope_cm-1_per_GPa": 2.3, "kinetic_energy_and_motion": "P 100%; stretches Fe–P"}, {"frequency_cm-1": 247, "symmetry": "E′", "allowed_in": "Raman and infrared", "gruneisen_parameter": 1.21, "slope_cm-1_per_GPa": 1.3, "kinetic_energy_and_motion": "Fe 69%, P 31%"}, {"frequency_cm-1": 288, "symmetry": "A2′", "allowed_in": "neither Raman nor infrared", "gruneisen_parameter": 1.7, "slope_cm-1_per_GPa": 2.2, "kinetic_energy_and_motion": "Fe 100%"}, {"frequency_cm-1": 309, "symmetry": "A2″", "allowed_in": "infrared", "gruneisen_parameter": 1.92, "slope_cm-1_per_GPa": 2.6, "kinetic_energy_and_motion": "P 54%, Fe 46%; stretches Fe–P"}, {"frequency_cm-1": 334, "symmetry": "A1′", "allowed_in": "Raman", "gruneisen_parameter": 2.24, "slope_cm-1_per_GPa": 3.3, "kinetic_energy_and_motion": "Fe 100%"}, {"frequency_cm-1": 356, "symmetry": "E′", "allowed_in": "Raman and infrared", "gruneisen_parameter": 2.0, "slope_cm-1_per_GPa": 3.2, "kinetic_energy_and_motion": "P 78%, Fe 22%; stretches Fe–P"}, {"frequency_cm-1": 417, "symmetry": "E′", "allowed_in": "Raman and infrared", "gruneisen_parameter": 1.97, "slope_cm-1_per_GPa": 3.7, "kinetic_energy_and_motion": "P 77%, Fe 23%; stretches Fe–P"}, {"frequency_cm-1": 433, "symmetry": "E′", "allowed_in": "Raman and infrared", "gruneisen_parameter": 1.71, "slope_cm-1_per_GPa": 3.3, "kinetic_energy_and_motion": "P 74%, Fe 26%; stretches Fe–P"}, {"frequency_cm-1": 455, "symmetry": "A2″", "allowed_in": "infrared", "gruneisen_parameter": 2.05, "slope_cm-1_per_GPa": 4.2, "kinetic_energy_and_motion": "P 81%, Fe 19%; stretches Fe–P"}], "bulk_modulus_GPa": 224, "percent_change_of_axes_for_1_percent_of_volume": {"a": 0.31, "c": 0.38}}, "measured": ["Measured: bulk modulus 165 GPa (powder)."], "ground_state": {"method": "r²SCAN", "program": "dft", "energy_above_hull_meV_per_atom": 19, "magnetic_order": "ferromagnetic"}, "notes_on_the_results": {"notes": ["If it's really a metal, free electrons largely hide the infrared lines.", "A separate calculation of its harmonic spectrum, by frozen waves, found no imaginary mode at its own wavevectors.", "The remaining notes are on the crystal's structure and ground state.", "Another structure of this formula, one built by analogy with a form of Co₂P, in space group Pnma, lies 12 meV per atom below the crystal."]}, "run_times": {"this_property": ["r²SCAN relaxation in a fixed cell, 5 runs (9 atoms, 1,215 k-points, spin-polarised): from 20 s (1 step) to 34 s (3 steps) on 16 vCPUs (AMD EPYC), summing to 2.1 min.", "r²SCAN finite-difference Γ-point phonons with their ground state, 3 runs (9 atoms, 1,215 k-points, spin-polarised): 7.8 to 11 min each on 16 vCPUs (AMD EPYC), summing to 29 min.", "Together these used 8.2 vCPU-hours."]}}